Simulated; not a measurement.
{"formula": "C10H8Br4CdN2", "space_group": "P2_1/c", "property": "surface energy and band edges", "of": {"face": "(0 1 0)", "termination": "H, with Br at 0.24 Å, C (out of CN) at 1.05 Å, half a plane of C at 1.48 Å, H at 1.73 Å, half a plane of C at 2.02 Å, half a plane of C at 2.83 Å, H at 3.19 Å, half a plane of C at 3.35 Å, N (out of CN) at 3.75 Å, H at 4.13 Å and Br at 5.58 Å beneath it as cut"}, "method": {"name": "r²SCAN+rVV10 on a slab, with HSE06 for the band edges that are marked so", "program": "dft", "known_error": "In our tests on ten faces, ionisation energies were on average 0.4 eV off in HSE06 and 0.8 in r²SCAN, and up to 1.1 and 1.7 too low (MgO), and seven faces' affinities 0.3 and 0.4 eV off on average, and up to 0.9 and 1.2; the surface energy is untested."}, "notes": ["The band edges are the crystal's own, and leave out the face's states in the gap.", "Layers, chains or molecules can stay where the learned potential left them, with forces under the limit, so the outer atoms' moves are unsure.", "The cut isn't flat, but goes round some atoms.", "The cut breaks no bond between nearest neighbours.", "The slab is bare and stoichiometric. A learned potential (PET-OMat) chose its cut and starting positions, from which r²SCAN+rVV10 relaxed it, with its middle held. A reconstruction may have been missed.", "The remaining notes are on the crystal's structure and ground state.", "The gap in r²SCAN+rVV10 is typically 20 to 30% too narrow, by our tests."], "caution": "Some of these results are doubtful; see the notes after them.", "structure": {"cell": {"a": 3.908, "b": 14.681, "c": 11.835, "beta": 89.52}, "sites": [["N", "4e", 0.0057, 0.1578, 0.9517], ["H", "4e", -0.0077, 0.0868, 0.3708], ["H", "4e", 0.243, 0.7045, 0.2589], ["H", "4e", 0.2232, 0.632, 0.7011], ["H", "4e", 0.2356, 0.1958, 0.1011], ["Cd", "2a", 0, 0, 0], ["C", "4e", -0.0036, 0.1583, 0.3933], ["C", "4e", 0.1326, 0.7241, 0.1789], ["C", "4e", 0.1231, 0.685, 0.6471], ["C", "4e", 0.1308, 0.2205, 0.0223], ["C", "4e", 0.1296, 0.1876, 0.4953], ["Br", "4e", 0.3066, 0.1034, 0.6008], ["Br", "4e", 0.501, 0.5329, 0.3378]], "relaxed_in": "r²SCAN+rVV10", "starting_structure": "a measured one from the Crystallography Open Database", "slab": {"atoms": 100, "thickness_A": 29.4, "surface_cell": {"a": 3.91, "b": 11.83, "gamma": 89.5}}}, "values": {"surface_energy_J_per_m2": 0.23, "ionisation_energy_eV": 5.22, "electron_affinity_eV": 1.82, "ionisation_energy_hse06_eV": 5.63, "electron_affinity_hse06_eV": 1.36, "gap_at_face_eV": 2.95, "empty_surface_states_below_conduction_bottom_eV": 0.45, "tensile_surface_stress_averaged_over_directions_N_per_m": 0.0, "outer_atoms_move_out_from_slab_middle_A": {"H": -0.18}}, "ground_state": {"method": "r²SCAN+rVV10", "program": "dft", "energy_above_hull_meV_per_atom": 299, "magnetic_order": "none"}, "notes_on_the_results": {"notes": ["Relaxing moves H atoms by up to 1.0 Å, so the values are of a face that has rearranged, and may no longer end as it was cut.", "Hydrogen atoms well under the face turn as it relaxes, so a thicker slab may have a lower surface energy, and a thinner slab gives 0.23 J/m²."]}, "run_times": {"this_property": ["The learned potential PET-OMat, first guess at the structure, which DFT may not use (50 atoms): 37 s on 4 vCPUs (AMD EPYC).", "The learned potential PET-OMat, screening and relaxations of candidate slabs, 4 runs: from 3.4 min (at most 128 atoms, 1 face) to 21 min (at most 200 atoms, 9 faces) on 16 vCPUs, summing to 34 min.", "r²SCAN+rVV10 single point, 17 runs: from 17 s (50 atoms, 4 k-points, cell with vacuum) to 6.0 min (300 atoms, 4 k-points, cell with vacuum) on 16 vCPUs (Intel Xeon), summing to 31 min.", "r²SCAN+rVV10 relaxation in a fixed cell, 8 runs (cell with vacuum): from 58 s (50 atoms, 10 k-points, 7 steps) to 19 min (300 atoms, 4 k-points, 11 steps) on 16 vCPUs, summing to 58 min.", "r²SCAN+rVV10 single point with band energies, 6 runs: from 5 s (50 atoms, 12 k-points, bands at 1 k-point) to 9.2 min (300 atoms, 4 k-points, bands at 14 k-points, cell with vacuum) on 16 vCPUs, summing to 19 min.", "HSE06 single point with band energies (50 atoms, 10 k-points, bands at 3 k-points): 38 s on 32 vCPUs (Intel Xeon).", "HSE06 single point, 4 runs (cell with vacuum): from 65 s (50 atoms, 4 k-points) to 6.7 min (200 atoms, 1 k-point) on 16 vCPUs (Intel Xeon), summing to 14 min.", "Together these used 42 vCPU-hours.", "These runs were for 4 cuts of its faces together."]}}